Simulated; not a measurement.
{"formula": "MoFeGe", "space_group": "F-43m", "property": "lattice thermal conductivity", "of": {"temperature_K": 300}, "method": {"name": "the phonons' Boltzmann equation with three-phonon, four-phonon and isotope scattering but none by electrons, and wave-like tunnelling between branches, on forces from r²SCAN", "program": "The DFT code, phono3py 4.13 and FourPhonon 1.3, with our own scripts for the force constants", "known_error": "In our test of r²SCAN near 300 K on 44 crystals that are bonded in three dimensions, it lay typically 13% above single crystals' measured values and 50% above polycrystals', and one in ten was off by a factor of 2. None of those was a metal or a magnet, or held hydrogen."}, "notes": ["The conductivity is a mean over directions, for the perfect lattice as it is at 0 K, whether or not that survives to this temperature.", "The force constants were fitted to the forces in 78 randomly displaced supercells, without the long-range forces of Born charges, for which the crystal's gap in r²SCAN is too narrow.", "The strongest bonds set the cubic forces' share, which says little of a loosely held atom.", "The carriers' medians are weighted by the heat that each mode carries, and that of the free path needn't be the product of the other two. These medians follow whichever modes still carry the heat, so more scattering can raise them.", "Branches are counted from the lowest at each wavevector.", "The phonons' mesh has 4,913 wavevectors, and a listed mode's share of the heat is that of all its equivalent wavevectors together. The modes nearest Γ also stand for the longer waves that the mesh misses, so their shares, and those of the lowest frequencies, depend on the mesh.", "The grains' walls are taken to scatter every phonon.", "The crystal is taken as perfectly ordered, and any mixing of its elements on one kind of site, as in a solid solution, would usually lower the conductivity, and greatly if their masses differ widely.", "As calculated, the crystal has no gap, or one of under 0.1 eV. Heat that electrons carry, which is most of a good metal's, is left out, and so is their scattering of phonons.", "The heat capacity and the diffusivity too are the vibrations' alone.", "Wavevectors q are in the reciprocal axes of the conventional cell.", "The remaining notes are on the crystal's structure and ground state.", "r²SCAN puts the magnetic metals Cr, Fe and Co too low in energy beside many of their compounds, so one that has been made can seem unstable, most of all where that element is among its competing phases.", "In an intermetallic compound, boride, carbide or silicide of a transition metal, the gap in r²SCAN can be too wide as well as too narrow."], "structure": {"cell": {"a": 5.581}, "sites": [["Mo", "4a", 0, 0, 0], ["Fe", "4c", 0.25, 0.25, 0.25], ["Ge", "4b", 0.5, 0.5, 0.5]], "relaxed_in": "r²SCAN", "starting_structure": "a calculated one from the Alexandria database"}, "values": {"conductivity_W_per_m_K": 34, "isotopically_pure_conductivity_W_per_m_K": 39, "conductivity_in_100_nm_grains_W_per_m_K": 20, "frequency_below_which_heat_is_carried_in_100_nm_grains_cm-1": {"50%": 151, "90%": 233}, "percent_of_heat_by_the_lowest_three_branches_in_100_nm_grains": 75, "lattice_thermal_diffusivity_mm2_per_s": 13, "isochoric_heat_capacity_MJ_per_m3_K": 2.57, "heat_carriers": {"median_free_path_nm": 51, "median_speed_km_per_s": 3.4, "median_lifetime_ps": 12, "percent_of_heat_capacity_that_carries_half_the_heat": 3.9}, "frequency_below_which_heat_is_carried_cm-1": {"50%": 122, "90%": 219}, "percent_of_heat_by_frequency_cm-1": {"0 to 25": 8, "25 to 50": 12, "50 to 75": 9, "75 to 100": 11, "100 to 125": 12, "125 to 150": 11, "150 to 175": 11, "175 to 200": 10, "200 to 225": 9, "225 to 250": 4, "over 250": 4}, "percent_of_heat_by_branch": {"1": 21, "2": 26, "3": 35, "4": 8, "5": 4, "6": 3, "7 to 9": 3}, "modes_that_carry_the_most_heat": [{"branch": 3, "at": "q = (1/17, 1/17, 1/17)", "equivalent_wavevectors": 8, "frequency_cm-1": 40, "speed_km_per_s": 6.5, "lifetime_ps": 130, "percent_of_heat": 4.7}, {"branch": 3, "at": "q = (3/17, 1/17, 1/17)", "equivalent_wavevectors": 24, "frequency_cm-1": 77, "speed_km_per_s": 6.3, "lifetime_ps": 34, "percent_of_heat": 2.3}, {"branch": 1, "at": "q = (1/17, 1/17, 1/17)", "equivalent_wavevectors": 8, "frequency_cm-1": 22, "speed_km_per_s": 3.6, "lifetime_ps": 190, "percent_of_heat": 2.0}, {"branch": 2, "at": "q = (1/17, 1/17, 1/17)", "equivalent_wavevectors": 8, "frequency_cm-1": 22, "speed_km_per_s": 3.6, "lifetime_ps": 190, "percent_of_heat": 2.0}, {"branch": 2, "at": "q = (2/17, 0, 0)", "equivalent_wavevectors": 6, "frequency_cm-1": 24, "speed_km_per_s": 3.4, "lifetime_ps": 270, "percent_of_heat": 1.9}, {"branch": 1, "at": "q = (2/17, 0, 0)", "equivalent_wavevectors": 6, "frequency_cm-1": 24, "speed_km_per_s": 3.4, "lifetime_ps": 270, "percent_of_heat": 1.9}, {"branch": 3, "at": "q = (2/17, 2/17, 0)", "equivalent_wavevectors": 12, "frequency_cm-1": 65, "speed_km_per_s": 6.3, "lifetime_ps": 42, "percent_of_heat": 1.6}, {"branch": 3, "at": "q = (2/17, 0, 0)", "equivalent_wavevectors": 6, "frequency_cm-1": 48, "speed_km_per_s": 6.7, "lifetime_ps": 59, "percent_of_heat": 1.5}], "heat_capacity_weighted_anharmonic_linewidth_percent_of_frequency": 0.45, "cubic_forces_at_classical_thermal_displacements_percent_of_harmonic": 11, "four_phonon_percent_of_heat_carrying_phonons_scattering": 3, "tunnelling_percent_of_conductivity": 0}, "ground_state": {"method": "r²SCAN", "program": "dft", "energy_above_hull_meV_per_atom": 70, "magnetic_order": "none"}, "notes_on_the_results": {"notes": ["The conductivity would be 3% higher without four-phonon scattering, and 4% lower in the relaxation-time approximation.", "Our own correction for the longest sound waves, which phono3py's mesh samples poorly, gives 7% of the conductivity.", "By the fitted force constants, the lowest optical mode at Γ is 224 cm⁻¹, with 50% of its kinetic energy on Ge and 49% on Mo; and the lowest mode of the waves that double the cell, at X, is 143 cm⁻¹, moving the atoms mostly across the wavevector, with 54% of its kinetic energy on Ge, 35% on Mo and 11% on Fe. A mode can be low because its atoms are heavy, so these shares needn't show which atom is held most loosely.", "A separate calculation of its harmonic spectrum, by frozen waves, found no imaginary mode at its own wavevectors."]}, "run_times": {"this_property": ["Drawing of randomly displaced supercells: 1 s on 4 vCPUs (AMD EPYC).", "r²SCAN single point, 78 runs: from 12 s (21 atoms, 63 k-points) to 52 s (30 atoms, 100 k-points) on 16 vCPUs, summing to 26 min.", "r²SCAN single point, 4 runs (18 atoms, 4×4×4 k-mesh): 29 to 34 s each on 4 vCPUs (AMD EPYC), summing to 2.1 min.", "phono3py and FourPhonon, phonon Boltzmann transport with three-phonon scattering and randomly sampled four-phonon processes, after a fit of force constants to given forces (3 atoms, 4,913 three-phonon q-points): 93 s on 16 vCPUs (AMD EPYC).", "Together these used 7.6 vCPU-hours."]}}